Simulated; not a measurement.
{"formula": "Sr2CuRuO6", "space_group": "I4/m", "property": "magnetic ordering temperature, exchange couplings and magnons", "method": {"name": "r²SCAN linear response, with a classical Monte Carlo", "program": "The DFT code and UppASD 6.0.2"}, "notes": ["These values belong to the calculated collinear order, which may well not be the real one, and another order would have others.", "The spins are turned slightly, with all the electrons free to relax, and the energy is mapped on E = −Σ J e·e over pairs of unit vectors, so a positive J favours parallel spins.", "The response leaves out the U with which the crystal was relaxed.", "The Curie–Weiss temperature is much rougher than an ordering temperature, and can have the wrong sign where couplings compete.", "A coupling's neighbours are the number of such pairs that an atom of its first site has, on average.", "An element's sites are numbered as they come in the structure.", "The remaining notes are on the crystal's structure and ground state.", "r²SCAN+U can choose the wrong magnetic order, or give one to a crystal that really has none."], "caution": "Some of these results are doubtful; see the notes after them.", "structure": {"cell": {"a": 5.346, "c": 8.499}, "sites": [["Sr", "4d", 0, 0.5, 0.25], ["Cu", "2a", 0, 0, 0], ["Ru", "2b", 0, 0, 0.5], ["O", "4e", 0, 0, 0.2728], ["O", "8h", 0.1994, 0.3074, 0]], "relaxed_in": "r²SCAN+U (U = 3 eV on Cu)", "starting_structure": "a calculated one from the Alexandria database"}, "values": {"curie_temperature_K": null, "mean_field_temperature_K": 110, "curie_weiss_temperature_K": 43, "model_keeps_the_order": true, "magnon_bandwidth_meV": 79, "mean_spins_with_what_they_induce_μB": {"Cu": 1.06, "Ru": 2.06}, "chief_couplings": [{"pair": "Cu–Ru", "distance_Å": 3.78, "neighbours": 4, "spins": "opposed", "J_meV": -4.79}, {"pair": "Cu–Ru", "distance_Å": 4.25, "neighbours": 2, "spins": "opposed", "J_meV": 1.97}, {"pair": "Cu–Ru", "distance_Å": 8.45, "neighbours": 4, "spins": "opposed", "J_meV": 1.21}, {"pair": "Cu–Ru", "distance_Å": 8.45, "neighbours": 4, "spins": "opposed", "J_meV": 0.02}, {"pair": "Cu–Cu", "distance_Å": 5.35, "neighbours": 4, "spins": "parallel", "J_meV": 1.2}, {"pair": "Cu–Cu", "distance_Å": 8.5, "neighbours": 2, "spins": "parallel", "J_meV": 3.78}, {"pair": "Ru–Ru", "distance_Å": 5.69, "neighbours": 8, "spins": "parallel", "J_meV": 2.12}, {"pair": "Ru–Ru", "distance_Å": 7.56, "neighbours": 4, "spins": "parallel", "J_meV": 1.77}]}, "ground_state": {"method": "r²SCAN+U", "program": "dft", "energy_above_hull_meV_per_atom": 15, "magnetic_order": "ferrimagnetic"}, "notes_on_the_results": {"notes": ["An oxide or a halide without a gap is often a false metal, whose couplings can be far from the real crystal's.", "In this calculation it is a metal. The moment on O1 (0.10 μB) counts as induced, and not as a spin. Induced moments are by Hirshfeld's partitioning.", "All of one atom's couplings add up to: Cu +21.2, Ru +32.6 meV. In such a sum each counts as positive where it favours this order. The model fades them out between 12 and 24 Å, and each sum is of the faded ones, though the chief couplings are given whole. In the model, parallel spins lie 11 meV per spin above this order, with the structure held.", "This order isn't quite stable in the model, but cooling it in UppASD finds nothing that is lower by a thousandth of its energy. But the DFT code, with all the couplings that its k-mesh gives and none faded out, warned that the order is unstable. So it is doubtful that the order holds, though the model keeps it.", "In a classical Monte Carlo (UppASD) it orders at 73 K, against 110 K in mean field. In two directions or three the order has next to no stiffness against a slow twist, since its couplings are weak there, or cancel. The Monte Carlo's figure then rests on what little holds the order together, and on the shape of the sample that was simulated, so it isn't given as a value. Whether and where the real crystal orders would also depend on quantum fluctuations and on the anisotropy, which is left out. In a ferrimagnet the Curie–Weiss temperature describes only the susceptibility far above the transition, and says little about the transition itself.", "The magnons are from linear spin-wave theory without anisotropy, and some spins twist almost freely, at least in one direction, so no stiffness is given for the long waves. The higher magnons would be broadened by the electrons' spin flips.", "The response is on a k-mesh of 729 points, with a smearing of 0.1 eV.", "A metal's distant couplings converge slowly. In our test on 142 metals of up to 16 atoms, by the force theorem, a k-mesh 1.5 times as fine, with the couplings faded out by 36 Å, changed the mean-field temperature by a median 1%. It changed those stiffnesses and magnon speeds that we would give as values by a median 3%, and one in ten by over 14%, and it reversed the order's stability against small turns in 9 of the metals.", "The remaining notes are on the crystal's structure and ground state.", "The Cu and Ru ions lie on a symmetry axis and, by a rough count from the net moment, may have their d level partly filled. Uniform strains that split it led to no clearly lower state, but no run started from a Jahn–Teller distortion that alternates from ion to ion. So r²SCAN+U could have missed a gap that needs such a distortion, or an order of the orbitals or charges.", "The crystal comes out as a metal with its U, which suits insulators: a U favours moments, and an order of charges or orbitals that would open a gap can be missed.", "The ground state leaves out spin–orbit coupling, which is strong on Ru, and can change or remove the moments, and with them the order and any gap."]}, "run_times": {"this_property": ["r²SCAN single point (10 atoms, 5×5×5 k-mesh, spin-polarised, light settings): 14 s on 4 vCPUs (AMD EPYC).", "r²SCAN single point with exchange couplings (10 atoms, 9×9×9 k-mesh, spin-polarised): 4.7 min on 8 vCPUs (Intel Xeon).", "UppASD, classical Heisenberg Monte Carlo temperature scan with the model's ground state and spin waves (2 spins and 954 couplings per cell, supercells of some thousands of spins): 6.7 min on 2 vCPUs (Intel Xeon).", "Together these used 52 vCPU-minutes."]}}